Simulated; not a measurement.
{"formula": "Y2Pt4InGa3", "space_group": "P-4m2", "property": "optical response and colour of a metal", "method": {"name": "r²SCAN", "program": "dft", "known_error": "In our tests on 21 metals, its reflectance near 633 nm missed the measured one by 4 percentage points in the median, but by 19 to 28 in copper, TiN and AuAl₂, and in an earlier test by 38 in VN."}, "notes": ["The spectrum is that of independent particles, without local fields or spin–orbit coupling. The free electrons' damping isn't calculated, but taken as 0.1 eV. The transitions between bands are smeared by 0.1 eV, and their lifetimes, which would smooth peaks and dips, are left out.", "A reflectance is a flat surface's at normal incidence, and the colour is that of its mirror reflection in daylight. They and ε are means over polarisations. The film is free-standing and has that mean ε, and the sunlight is AM1.5G. The sphere is far smaller than the wavelength, and a value for a range is a mean over photon energy. The dip is the lowest clear local minimum from 390 to 750 nm, and its place is only rough.", "The lowest plasmon is taken as the first energy at which ε₁ rises through zero with an ε₂ under 2, or under 5 if that zero is sharp. The strongest peak of energy loss can lie far higher. Over 8 eV ε₁ often grazes zero, so the plasmon can be many eV wide, and another zero could have counted. Its energy hasn't been tested against measurement."], "structure": {"cell": {"a": 4.1, "c": 11.276}, "sites": [["Y", "2g", 0, 0.5, 0.2449], ["Pt", "1a", 0, 0, 0], ["Pt", "1b", 0.5, 0.5, 0], ["Pt", "2g", 0, 0.5, 0.6552], ["In", "1c", 0.5, 0.5, 0.5], ["Ga", "1d", 0, 0, 0.5], ["Ga", "2g", 0, 0.5, 0.8708]], "relaxed_in": "r²SCAN", "starting_structure": "a calculated one from the Alexandria database"}, "values": {"unscreened_plasma_energy_of_free_electrons_eV": 4.59, "least_unscreened_plasma_energy_over_polarisations_eV": 3.77, "polarisation_of_plasmon_and_onset": "across c", "lowest_plasmon_eV": 13.79, "interband_onset_eV": null, "reflectance_percent": {"450 nm": 39, "550 nm": 52, "633 nm": 56, "650 nm": 60}, "permittivity_at_633_nm": {"ε1": -5.1, "ε2": 10}, "dip_in_reflectance": {"wavelength_nm": 400, "reflectance_percent": 36}, "interband_ε2": {"0.5 eV": 74, "0.75 eV": 55, "1 eV": 35, "1.25 eV": 26, "1.5 eV": 24, "2 eV": 10, "3 eV": 8.5, "5 eV": 7.4}, "plasmonic_quality_−ε1/ε2_at_633_nm": 0.49, "colour_CIELAB": {"L*": 76, "a*": 0, "b*": 13, "C*": 13}, "sunlight_absorbed_by_an_opaque_piece_percent": 39, "daylight_through_a_10_nm_film_percent": 38, "width_of_hyperbolic_range_eV": 0.0, "absorption_of_a_small_sphere_in_water_um2_per_um3": {"400 to 700 nm": 23, "700 to 1350 nm": 5.1}, "mean_interband_ε2_from_800_to_2500_nm": 40}, "ground_state": {"method": "r²SCAN", "program": "dft", "energy_above_hull_meV_per_atom": 54, "magnetic_order": "none"}, "notes_on_the_results": {"notes": ["The free electrons' plasma energy is 4.59 eV (4.9 across c and 3.8 along c). The plasmon is given for light polarised across c, where the crystal conducts best. That polarisation's ε₁ first rises through zero at 2.94 eV, but with an ε₂ of 9.0 that is too damped to count as a plasmon. The lowest zero that is sharp, or has little loss, is the plasmon at 13.79 eV. By axis, the lowest plasmons are: none under 8 eV (a zero at 2.94 eV is too damped) across c and 2.51 eV along c.", "Up to 8 eV, the mean ε₂ of the transitions between bands has a local peak of 11 at 3.5 eV. For light polarised across c, the ε₂ of the transitions between bands is already over 1 at 0.3 eV, the lowest energy that is looked at, so no onset is given. A clear window, in which it stays under 1 just above the plasmon, is looked for only where the plasmon lies under 5 eV.", "At 633 nm, by axis, ε is −3.3 + 11i across c and −8.6 + 8.3i along c. Depending on the polarisation, it reflects 51% across c and 67% along c, a contrast of 15 points by the unrounded values.", "Between 0.5 and 5 eV, a small sphere of it in water absorbs with its most prominent peak at 2.43 eV, where its cross-section for each volume is 32 μm² per μm³ and ε is −2.0 + 4.8i for the polarisation that absorbs most. By 5 eV that cross-section has risen further, to 61. The sphere's plasmon needs ε₁ near −3.5 and a small ε₂.", "From 3.56 eV to 4.02 eV, ε₁ is negative for one polarisation and positive for another, and that is the widest of several such stretches. But to count as hyperbolic it has to be larger in size than ε₂ in both, and no such range is 0.05 eV wide. Within that stretch it comes nearest at 3.84 eV, where ε is −0.71 + 9.0i across c and 3.0 + 14i along c."]}, "run_times": {"this_property": ["r²SCAN single point with independent-particle optics (10 atoms, 324 k-points, 162-point k-mesh for the optics, 162 bands, k·p interpolation between the k-points): 2.2 min on 4 vCPUs (AMD EPYC)."]}}